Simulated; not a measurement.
{"formula": "LaRh6Sb4", "space_group": "P-6m2", "property": "optical response and colour of a metal", "method": {"name": "r²SCAN", "program": "dft", "known_error": "In our tests on 21 metals, its reflectance near 633 nm missed the measured one by 4 percentage points in the median, but by 19 to 28 in copper, TiN and AuAl₂, and in an earlier test by 38 in VN."}, "notes": ["The spectrum is that of independent particles, without local fields or spin–orbit coupling. The free electrons' damping isn't calculated, but taken as 0.1 eV. The transitions between bands are smeared by 0.1 eV, and their lifetimes, which would smooth peaks and dips, are left out.", "A reflectance is a flat surface's at normal incidence, and the colour is that of its mirror reflection in daylight. They and ε are means over polarisations. The film is free-standing and has that mean ε, and the sunlight is AM1.5G. The sphere is far smaller than the wavelength, and a value for a range is a mean over photon energy.", "r²SCAN misplaces the f levels of La, so the transitions from or to them are unreliable.", "The lowest plasmon is taken as the first energy at which ε₁ rises through zero with an ε₂ under 2, or under 5 if that zero is sharp. The strongest peak of energy loss can lie far higher. Over 8 eV ε₁ often grazes zero, so the plasmon can be many eV wide, and another zero could have counted. Its energy hasn't been tested against measurement."], "values": {"unscreened_plasma_energy_of_free_electrons_eV": 2.65, "least_unscreened_plasma_energy_over_polarisations_eV": 2.54, "polarisation_of_plasmon_and_onset": "along c", "lowest_plasmon_eV": 17.15, "interband_onset_eV": null, "reflectance_percent": {"450 nm": 43, "550 nm": 55, "633 nm": 51, "650 nm": 51}, "permittivity_at_633_nm": {"ε1": 6.8, "ε2": 22}, "interband_ε2": {"0.5 eV": 29, "0.75 eV": 27, "1 eV": 23, "1.25 eV": 22, "1.5 eV": 23, "2 eV": 22, "3 eV": 13, "5 eV": 8.7}, "colour_CIELAB": {"L*": 78, "a*": -4, "b*": 8, "C*": 9}, "sunlight_absorbed_by_an_opaque_piece_percent": 49, "daylight_through_a_10_nm_film_percent": 22, "width_of_hyperbolic_range_eV": 0.0, "absorption_of_a_small_sphere_in_water_um2_per_um3": {"400 to 700 nm": 14, "700 to 1350 nm": 4.8}, "mean_interband_ε2_from_800_to_2500_nm": 24}, "structure": {"cell": {"a": 7.576, "c": 4.083}, "sites": [["La", "1a", 0, 0, 0], ["Rh", "3j", 0.5349, 0.4651, 0], ["Rh", "3k", 0.2016, 0.7984, 0.5], ["Sb", "1c", "1/3", "2/3", 0], ["Sb", "3k", 0.8074, 0.1926, 0.5]], "relaxed_in": "r²SCAN", "starting_structure": "a calculated one from the Open Quantum Materials Database"}, "ground_state": {"method": "r²SCAN", "program": "dft", "energy_above_hull_meV_per_atom": 0, "magnetic_order": "none"}, "notes_on_the_results": {"notes": ["The free electrons' plasma energy is 2.65 eV (2.5 across c and 2.9 along c). The plasmon is given for light polarised along c, where the crystal conducts best. That polarisation's ε₁ first rises through zero at 0.86 eV, but with an ε₂ of 18 that is too damped to count as a plasmon. The lowest zero that is sharp, or has little loss, is the plasmon at 17.15 eV.", "For light polarised along c, the ε₂ of the transitions between bands is already over 1 at 0.3 eV, the lowest energy that is looked at, so no onset is given. A clear window, in which it stays under 1 just above the plasmon, is looked for only where the plasmon lies under 5 eV.", "The absorption of a small sphere of it in water has no strong, clear peak between 0.5 and 5 eV, but rises to 52 μm² per μm³ by 5 eV. The sphere's plasmon needs ε₁ near −3.5 and a small ε₂.", "From 3.46 eV to 4.04 eV, ε₁ is negative for one polarisation and positive for another, and that is the widest of several such stretches. But to count as hyperbolic it has to be larger in size than ε₂ in both, and no such range is 0.05 eV wide. Within that stretch it comes nearest at 3.68 eV, where ε is 2.4 + 10i across c and −0.96 + 12i along c."]}, "run_times": {"this_property": ["r²SCAN single point with independent-particle optics (11 atoms, 396 k-points, 190 bands, k·p interpolation between the k-points): 3.3 min on 4 vCPUs (AMD EPYC)."]}}